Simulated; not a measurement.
{"formula": "AuPO4", "space_group": "C2/c", "property": "electric field gradients and quadrupole couplings", "method": {"name": "r²SCAN", "program": "dft", "known_error": "These runs use's own PAW data, which differ from the ground state's."}, "notes": ["The gradients are for atoms at rest. Vzz is the tensor's principal value of largest size. A coupling is the size of eQVzz/h, for the isotope's tabulated quadrupole moment Q (Stone, IAEA, INDC(NDS)-0833, 2021). A site's number counts its element's sites in the structure's order.", "Spin–orbit coupling is left out, which can move the gradients at and beside Au. In our tests it moved some heavy elements' by next to nothing, and Bi's in Bi₂Se₃ by over half.", "The remaining notes are on the crystal's structure and ground state.", "In our tests on compounds of Rh, Ir, Pd, Pt or Au with oxygen or a halogen, the gap in r²SCAN was typically 30 to 50% narrower than HSE06's, which may itself be too wide."], "caution": "Some of these results are doubtful; see the notes after them.", "values": {"sites": {"Au": {"Vzz_1e21_V_per_m2": -5.58, "asymmetry": 0.86, "Vzz_axis": "at 71° to its shortest bond (to O)", "isotope": "197Au", "quadrupole_coupling_size_MHz": 73.9, "highest_NQR_line_MHz": 41.2}, "P": {"Vzz_1e21_V_per_m2": 0.62, "asymmetry": 0.93}, "O1": {"Vzz_1e21_V_per_m2": 12.7, "asymmetry": 0.84, "isotope": "17O", "quadrupole_coupling_size_MHz": 7.88, "highest_NQR_line_MHz": 2.14}, "O2": {"Vzz_1e21_V_per_m2": 12.8, "asymmetry": 0.64, "isotope": "17O", "quadrupole_coupling_size_MHz": 7.89, "highest_NQR_line_MHz": 2.22}}}, "structure": {"cell": {"a": 7.725, "b": 5.753, "c": 7.726, "beta": 97.77}, "sites": [["Au", "4c", 0.25, 0.25, 0], ["P", "4e", 0, 0.0757, 0.25], ["O", "8f", 0.0204, 0.2264, 0.0882], ["O", "8f", 0.1694, 0.0686, 0.7859]], "relaxed_in": "r²SCAN", "starting_structure": "a calculated one from the Materials Project"}, "ground_state": {"method": "r²SCAN", "program": "dft", "energy_above_hull_meV_per_atom": 0, "magnetic_order": "none"}, "notes_on_the_results": {"notes": ["By Löwdin's projections in the DFT code, Au's d orbitals hold 8.94 electrons, and dxy + dx²−y² − (dxz + dyz)/2 − dz² is −0.63, with z along the axis of Vzz. These counts move charge from anions to cations, so they compare only between sites with like neighbours, and to about 0.03 electron. A positive imbalance makes Vzz more positive, but uneven p orbitals, which aren't counted, often outweigh it.", "The gradient at Au is less sure than the known error says. Those of linear gold(I) were 11 to 38% too small, and those of square-planar gold(III) up to 1.9 mm/s off, most of all where the measured one is near zero.", "Where the asymmetry is near 1, Vzz's sign and axis say little."]}, "run_times": {"this_property": ["r²SCAN single point with electric field gradients (12 atoms, 240 k-points): 19 s on 4 vCPUs (Intel Xeon).", "r²SCAN single point (12 atoms, 240 k-points): 28 s on 4 vCPUs (AMD EPYC).", "Together these used 3.1 vCPU-minutes."]}}